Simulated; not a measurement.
{"formula": "Hf4AlAs", "space_group": "I422", "property": "electric field gradients and quadrupole couplings", "method": {"name": "r²SCAN", "program": "dft", "known_error": "In our tests on 74 crystals, 83 quadrupole couplings of various elements lay typically 10% from the measured ones, and within 25% four times in five, though small ones can be far off."}, "notes": ["The gradients are for atoms at rest. Vzz is the tensor's principal value of largest size. A coupling is the size of eQVzz/h, for the isotope's tabulated quadrupole moment Q (Stone, IAEA, INDC(NDS)-0833, 2021).", "Spin–orbit coupling is left out, which can move the gradients at and beside Hf. In our tests it moved some heavy elements' by next to nothing, and Bi's in Bi₂Se₃ by over half."], "caution": "Some of these results are doubtful; see the notes after them.", "values": {"sites": {"Hf": {"Vzz_1e21_V_per_m2": -15.2, "asymmetry": 0.78, "isotope": "177Hf", "quadrupole_coupling_size_MHz": 1237, "highest_NQR_line_MHz": 248}, "Al": {"Vzz_1e21_V_per_m2": 4.64, "asymmetry": 0.0, "isotope": "27Al", "quadrupole_coupling_size_MHz": 16.4, "highest_NQR_line_MHz": 4.93}, "As": {"Vzz_1e21_V_per_m2": 5.25, "asymmetry": 0.0, "Vzz_axis": "along c (towards a neighbouring Al)", "isotope": "75As", "quadrupole_coupling_size_MHz": 39.4, "highest_NQR_line_MHz": 19.7}}}, "structure": {"cell": {"a": 6.658, "c": 5.25}, "sites": [["Hf", "8j", 0.1537, 0.6537, 0.25], ["Al", "2a", 0, 0, 0], ["As", "2b", 0, 0, 0.5]], "relaxed_in": "r²SCAN", "starting_structure": "a calculated one, made by putting other elements into a structure from the Materials Project or the Crystallography Open Database and relaxing it with the learned potential PET-OMat"}, "ground_state": {"method": "r²SCAN", "program": "dft", "energy_above_hull_meV_per_atom": 0, "magnetic_order": "none"}, "notes_on_the_results": {"notes": ["By Löwdin's projections, As's p orbital along the axis of Vzz holds 1.15 electrons, and the two across it 1.29 each on average. These counts move charge from anions to cations, so they compare only between sites with like neighbours, and to about 0.03 electron. In our tests an imbalance of under 0.2 electron followed the gradient poorly.", "At Hf and Al, a coarser mesh of k-points may change the gradient by up to a quarter, or by 0.04 × 10²¹ V/m² where it is small."]}, "run_times": {"this_property": ["r²SCAN single point with electric field gradients (6 atoms, 16×16×16 k-mesh): 27 s on 16 vCPUs (AMD EPYC).", "r²SCAN single point with electric field gradients (6 atoms, 12×12×12 k-mesh): 46 s on 4 vCPUs (AMD EPYC).", "r²SCAN single point (6 atoms, 768 k-points): 28 s on 4 vCPUs (AMD EPYC).", "Together these used 12 vCPU-minutes."]}}